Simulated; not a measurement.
{"formula": "Pd5Pt4Ag", "space_group": "P4/mmm", "property": "magnetic ground state among collinear orders", "method": {"name": "r²SCAN", "program": "dft", "known_error": "On metals with no moment on V to Ni or in an f shell in our tests, it told rightly whether a magnet has a net moment or is an antiferromagnet in 4 of 7, gave moments to 7 of 18 that have no magnetic order, and made weak magnets' moments several times too large. Its competing phases and elements may have used any of our builds. Put on one zero, their energies agreed within 0.13 meV per atom in nine of ten, but about one magnetic run in fifty ended in another state."}, "notes": ["The moments are spins alone, and a site's is that within a sphere whose radius is about 0.4 of its atom's shortest bond.", "A label such as Pd1 counts that element's sites, in the structure's order.", "The values with spin–orbit coupling rest on a further run, with no atom moved and the spins started along c. All the others leave it out."], "caution": "Some of these results are doubtful; see the notes after them.", "values": {"magnetic_order": "ferromagnetic", "kind_of_order_is_decided_in_this_method": false, "net_moment_μB_per_formula_unit": 2.32, "magnetisation_T": 0.18, "site_moments_μB": {"Pd1": 0.27, "Pd2": 0.31, "Pd3": 0.15, "Pt1": 0.31, "Pt2": 0.29}, "spin_polarisation_at_fermi_level_percent": -19, "with_spin_orbit": {"sizes_of_spin_moments_μB": {"Pd": 0.0, "Pt": 0.0}, "net_spin_moment_μB_per_formula_unit": 0.0}, "without_it_on_the_same_k_points": {"sizes_of_spin_moments_μB": {"Pd": {"from": 0.17, "to": 0.31}, "Pt": 0.3}, "net_spin_moment_μB_per_formula_unit": 2.32}, "list_of_orders": [{"order": "parallel spins", "energy_meV_per_magnetic_atom": 0}, {"order": "spins opposed in none of the Pt1–Pt1 pairs at 3.93 Å, all of the Pd3–Pd3 pairs at 4.13 Å and none of the Pd2–Pt1 pairs at 6.20 Å", "energy_meV_per_magnetic_atom": 0.1}, {"order": "spins opposed in 1/5 of the Pt1–Pt1 pairs at 3.93 Å, all of the Pd3–Pd3 pairs at 4.13 Å and half of the Pd2–Pt1 pairs at 6.20 Å (0.2 μB on only 2/5 of the Pd and 0.2 μB on Pt)", "energy_meV_per_magnetic_atom": 1.5}]}, "structure": {"cell": {"a": 2.773, "c": 19.843}, "sites": [["Pd", "1a", 0, 0, 0], ["Pd", "2g", 0, 0, 0.1979], ["Pd", "2g", 0, 0, 0.3957], ["Pt", "2h", 0.5, 0.5, 0.0992], ["Pt", "2h", 0.5, 0.5, 0.2965], ["Ag", "1d", 0.5, 0.5, 0.5]], "relaxed_in": "r²SCAN", "starting_structure": "a calculated one from the Alexandria database"}, "ground_state": {"method": "r²SCAN", "program": "dft", "energy_above_hull_meV_per_atom": 16}, "notes_on_the_results": {"notes": ["By their coarse meshes of k-points, the list's energies can be several meV off.", "The polarisation is averaged over about 0.1 eV, and is negative since it favours the minority spin.", "The magnetic order is undecided, since the lowest states are too close to rank with confidence. One of them has opposed spins and no net moment, and the values are for another. DFT often gives a metal weak moments that the real one lacks, so this one's may not be real.", "No state is clearly lower than this one, of those found from 76 collinear starts. The list's distances and energies, per magnetic atom, are from rougher runs with fewer k-points, on the structure relaxed from parallel spins. With the two compared states relaxed and with the full k-points, the best other state lies 0.2 meV per magnetic atom lower. That is so slight that parallel spins are shown by convention. The list leaves out further states, from +1.6 up. The atoms that count as magnetic here are 3/5 of the Pd and all of the Pt.", "Its states at the Fermi level have no value with spin–orbit coupling, since the ground state and the further runs with it and without it don't all have the same net moment, which may or may not be the coupling's doing.", "The moments vanish in a run with spin–orbit coupling, so the magnetic order that is given may exist only without it."]}}